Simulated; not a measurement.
{"formula": "Hf3FeAl3Si2", "space_group": "P-62m", "property": "magnetic moments under pressure", "method": {"name": "r²SCAN, from cells of slightly less and more volume with the shape and atoms relaxed, at 0 K", "program": "dft", "known_error": "In our tests of r²SCAN on three strongly magnetic metals, the net moment's fall with pressure was within 12% of the measured one in two of them, but three times too small in YFe₂, and in 29 crystals whose d ln m/d ln V was 1 or more, another meta-GGA found no magnetic order in half, and typically differed by a factor of two in the rest."}, "notes": ["The values leave out spin–orbit coupling.", "The remaining notes are on the crystal's structure and ground state.", "r²SCAN puts the magnetic metals Cr, Fe and Co too low in energy beside many of their compounds, so one that has been made can seem unstable, most of all where that element is among its competing phases.", "A non-collinear magnetic order, of which none was calculated, may be lower.", "r²SCAN can give a metal moments that are too large, or that the real one lacks, and can choose the wrong order."], "values": {"log_moment_slope_with_log_volume": 6.11, "hydrostatic_bulk_modulus_GPa": 139}, "structure": {"cell": {"a": 6.542, "c": 3.896}, "sites": [["Hf", "3f", 0.4014, 0, 0], ["Fe", "1a", 0, 0, 0], ["Al", "3g", 0.7635, 0, 0.5], ["Si", "2d", "1/3", "2/3", 0.5]], "relaxed_in": "r²SCAN", "starting_structure": "a calculated one from the Alexandria database"}, "ground_state": {"method": "r²SCAN", "program": "dft", "energy_above_hull_meV_per_atom": 60, "magnetic_order": "antiferromagnetic"}, "notes_on_the_results": {"notes": ["With 2% less and more volume (steps of 0.02 in ln V), and the shape and atoms relaxed, in the same magnetic order, the pressure changes by +2.90 and −2.66 GPa, which is a bulk modulus of 139 GPa. Each 1% of volume changes a by 0.36% and c by 0.29%.", "The integral of the spin density's size, which is 0.17 μB per atom, changes by −12.14% when squeezed and by +12.29% when stretched, so d ln m/d ln V is 6.11."]}, "run_times": {"this_property": ["r²SCAN relaxation in a fixed cell, 5 runs (36 atoms, 256 k-points, spin-polarised): from 2.4 min (4 steps) to 8.9 min (5 steps) on 16 vCPUs, summing to 21 min."]}}